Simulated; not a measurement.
{"formula": "CoV3O8", "space_group": "Iba2", "property": "relaxed structure and formation energy", "method": {"name": "r²SCAN+U (U = 2.3 eV on Co and 1 eV on V)", "program": "dft", "known_error": "On oxides and halides with a U in our tests, it missed measured formation enthalpies by 0.03 eV per atom and volumes by 1% on average. Its competing phases and elements may have used any of our builds. Put on one zero, their energies agreed within 0.13 meV per atom in nine of ten, but about one magnetic run in fifty ended in another state."}, "notes": ["A learned potential took the relaxation's first steps, and DFT finished it. No distortion of lower symmetry was looked for, except any that an order of spins or orbitals brings, so the crystal may be unstable against one.", "The hull is built from a list of measured and predicted phases of these elements, in the same method. Most of those were relaxed by a learned potential and then loosely by DFT, which in a few left the potential's cell as it was.", "The energies of the metals with a U, and of O₂, F₂ and Cl₂, each have a shift that is fitted to measured formation enthalpies.", "A label such as V1 counts that element's sites, in the structure's order.", "The formation energy is relative to Co's fitted energy, V's fitted energy and O₂'s fitted energy.", "The relaxed crystal is itself among the listed phases, one from the Materials Project.", "In our tests on oxides, the gap in r²SCAN with a U missed measured ones by 0.5 eV on average, and was about as often too wide as too narrow.", "r²SCAN+U can choose the wrong magnetic order, or give one to a crystal that really has none."], "caution": "Some of these results are doubtful; see the notes after them.", "structure": {"cell": {"a": 9.84, "b": 14.275, "c": 8.431}, "sites": [["Co", "8c", 0.1732, 0.1568, 0], ["V", "8c", 0.0562, 0.2978, 0.3081], ["V", "8c", 0.1594, 0.1505, 0.6186], ["V", "8c", 0.1679, 0.477, 0.8133], ["O", "8c", 0.0113, 0.1112, 0.5629], ["O", "8c", 0.0177, 0.4201, 0.3166], ["O", "8c", 0.0868, 0.2321, 0.7993], ["O", "8c", 0.146, 0.2635, 0.4711], ["O", "8c", 0.1508, 0.2729, 0.1464], ["O", "8c", 0.2209, 0.4174, 0.6606], ["O", "8c", 0.2245, 0.0807, 0.8019], ["O", "8c", 0.2256, 0.4237, 0.9758]], "relaxed_in": "r²SCAN+U (U = 2.3 eV on Co and 1 eV on V)", "before_relaxation": {"source": "a calculated one from the Materials Project", "space_group": "Iba2", "cell": {"a": 9.968, "b": 14.553, "c": 8.554}, "sites": [["Co", "8c", 0.1712, 0.1573, 0], ["V", "8c", 0.0564, 0.2988, 0.3099], ["V", "8c", 0.1613, 0.1524, 0.6176], ["V", "8c", 0.1687, 0.478, 0.8096], ["O", "8c", 0.01, 0.1133, 0.5635], ["O", "8c", 0.0168, 0.4207, 0.3144], ["O", "8c", 0.0867, 0.2329, 0.8015], ["O", "8c", 0.1475, 0.2661, 0.4746], ["O", "8c", 0.1516, 0.2723, 0.147], ["O", "8c", 0.2214, 0.4218, 0.6516], ["O", "8c", 0.2242, 0.0821, 0.8017], ["O", "8c", 0.2294, 0.4212, 0.9689]]}}, "values": {"formation_energy_eV_per_atom": -2.216, "energy_above_hull_meV_per_atom": 0, "band_gap_eV": 1.67, "gap_is_direct": false, "least_direct_gap_eV": 1.69, "density_g_per_cm3": 3.81, "volume_Å3_per_atom": 12.34, "magnetic_order": "antiferromagnetic", "kind_of_order_is_decided_in_this_method": false, "net_moment_μB_per_formula_unit": 0.0, "dimensions_of_bonding": 3, "is_polar": true, "nearest_neighbours_Å": {"V–O": 1.63, "Co–O": 2.0}, "neighbours": {"Co": "6 O at 2.00 to 2.18 Å [CoO₆ octahedron, angles 74 to 105°]", "V1": "4 O (2 at 1.69, 1 at 1.71 and 1 at 1.79 Å) [VO₄ tetrahedron]", "V2": "6 O (1 at 1.63 and 5 at 1.95 to 2.18 Å) [VO₆ octahedron, uneven bonds, angles 74 to 110°]", "V3": "5 O at 1.63 to 2.08 Å", "O1 and O6": "1 V at 1.63 Å and 1 Co at 2.00 to 2.01 Å (V–O–Co 141 to 167°)", "O2": "3 V (1 at 1.79, 1 at 2.00 and 1 at 2.08 Å)", "O3, O4 and O5": "2 V (1 at 1.69 to 1.71 and 1 at 2.04 to 2.18 Å) and 1 Co at 2.08 to 2.18 Å", "O7": "2 V at 1.82 and 1.95 Å and 1 Co at 2.06 Å", "O8": "2 V at 1.67 and 1.96 Å (161° apart)"}, "shortest_distances_of_other_pairs_Å": {"Co–V": 3.18, "V–V": 3.31}, "lowest_mixture_of_other_formulas": [{"formula": "CoV2O6", "space_group": "C2/m", "share_of_atoms": 0.75, "formation_energy_eV_per_atom": -2.125, "structure_is_from": "the Materials Project"}, {"formula": "VO2", "space_group": "P2_1/c", "share_of_atoms": 0.25, "formation_energy_eV_per_atom": -2.465, "structure_is_from": "our own calculations"}], "energy_above_that_mixture_meV_per_atom": -6}, "notes_on_the_results": {"notes": ["Through its 6 O, Co shares edges with 2 V, and corners with 6 V. Through its 4 O, V1 shares corners with 3 Co and 5 V (V–O–V 117 to 139°). Through its 6 O, V2 shares edges with 2 Co, and corners with 1 Co and 5 V (V–O–V 117 to 161°). Through its 5 O, V3 shares an edge with 1 V, and corners with 2 Co and 4 V (V–O–V 123 to 161°).", "The CoV₂O₆ in the mixture lies 2 meV per atom below a measured form, which is in space group P-1 (COD 2002873).", "Another structure of this formula, one from the Materials Project in space group Cm, lies 56 meV per atom above the crystal.", "Not all of this formula's structures in our list were calculated, and another may lie nearer to the crystal in energy than the one that is 56 meV per atom higher.", "The magnetic order is undecided, since the lowest states are too close to rank with confidence.", "The gap depends on the order: in r²SCAN+U and on the same k-points, another state, with a net moment of 4.0 μB per formula unit, has a gap that is 0.11 eV narrower.", "Occupations of the d shells' natural orbitals, out of 1 for each spin, with U = 2.3 eV on Co and 1 eV on V: Co, majority 0.99 × 3, 0.98 × 2 and minority 0.98 × 2, 0.12, 0.11, 0.04; V1, 0.36, 0.35, 0.33, 0.30, 0.27 in both spins; V2, majority 0.95, 0.37, 0.30, 0.28, 0.23 and minority 0.31, 0.25, 0.21, 0.20, 0.08; V3, majority 0.36, 0.35, 0.33, 0.30, 0.28 and minority 0.37, 0.34, 0.31, 0.29, 0.27.", "The electrons with a U may settle in several states, and this is the lowest that a search found in this cell.", "The band gap is indirect, from the zone-boundary point k = (0, 1, 0) to Γ. The least direct gap lies at Γ. Here k is in the reciprocal axes of the conventional cell."]}, "run_times": {"relaxation_and_ground_state": ["The learned potential PET-OMat, first guess at the structure, which DFT may not use (48 atoms): 15 s on 4 vCPUs (Intel Xeon).", "r²SCAN+U single point, 28 runs: from 32 s (48 atoms, 16 k-points, spin-polarised, light settings) to 8.4 min (96 atoms, 8 k-points, spin-polarised, light settings) on 4 vCPUs, summing to 52 min.", "r²SCAN+U single point (48 atoms, 72 k-points, spin-polarised): 96 s on 16 vCPUs (AMD EPYC).", "r²SCAN+U search for the lowest filling of the orbitals (48 atoms, 9 k-points, spin-polarised, light settings): 4.1 min on 16 vCPUs (Intel Xeon).", "r²SCAN+U search for the lowest filling of the orbitals (48 atoms, 9 k-points, spin-polarised, light settings): 5.3 min on 4 vCPUs (Intel Xeon Platinum 8488C).", "r²SCAN+U relaxation (48 atoms, 16 k-points, spin-polarised, 8 steps): 3.0 min on 4 vCPUs (Intel Xeon 6975P-C).", "r²SCAN+U single point with band energies (48 atoms, 72 k-points, bands at 73 k-points, spin-polarised): 2.4 min on 16 vCPUs (AMD EPYC).", "r²SCAN+U single point with band energies (48 atoms, 72 k-points, bands at 19 k-points, spin-polarised): 6 s on one H100 GPU.", "Together these used 6.2 vCPU-hours and 6 s of an H100."]}}